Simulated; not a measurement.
{"formula": "Sr2FeN2", "space_group": "C2/m", "property": "magnetic ordering temperature, exchange couplings and magnons", "method": {"name": "r²SCAN linear response, with a classical Monte Carlo", "program": "The DFT code and UppASD 6.0.2", "known_error": "On insulators it came within a fifth of the measured ordering temperature for 10 of 16 in our first test, but within a quarter for only 3 of 11 in a second, where it gave 0.5 to 5 times the measured one."}, "notes": ["The spins are turned slightly, with all the electrons free to relax, and the energy is mapped on E = −Σ J e·e over pairs of unit vectors, so a positive J favours parallel spins.", "The response is on a k-mesh of 100 points, with 212 empty bands and a smearing of 0.05 eV.", "The Curie–Weiss temperature is much rougher than an ordering temperature, and can have the wrong sign where couplings compete.", "A coupling's neighbours are the number of such pairs that an atom of its first site has, on average.", "With the same couplings, quantum spins S would have mean-field and Curie–Weiss temperatures (S + 1)/S times as large as these classical ones.", "For Cr, Mn, Fe and Ni, r²SCAN's couplings are about 1.1 to 1.7 times too strong (judging by Alaei et al., arXiv:2504.15764). Classical spins order too low, which partly hides that in the temperature.", "An element's sites are numbered as they come in the structure.", "The remaining notes are on the crystal's structure and ground state.", "r²SCAN can choose the wrong magnetic order, or give one to a crystal that really has none.", "r²SCAN puts the magnetic metals Cr, Fe and Co too low in energy beside many of their compounds, so this crystal's energy above the hull may be too high."], "caution": "The crystal's structure or ground state is in some doubt; see the notes after the results.", "structure": {"cell": {"a": 11.422, "b": 5.312, "c": 7.218, "beta": 123.26}, "sites": [["Sr", "4i", 0.0478, 0, 0.279], ["Sr", "4i", 0.3189, 0, 0.9066], ["Fe", "4i", 0.3738, 0, 0.3742], ["N", "4i", 0.1924, 0, 0.1182], ["N", "4i", 0.4808, 0, 0.6853]], "relaxed_in": "r²SCAN", "starting_structure": "a calculated one from the Alexandria database"}, "values": {"neel_temperature_K": null, "mean_field_temperature_K": null, "curie_weiss_temperature_K": -1290, "model_keeps_the_order": true, "magnon_bandwidth_meV": null, "mean_spins_with_what_they_induce_μB": {"Fe": 3.2}, "chief_couplings": [{"pair": "Fe–Fe", "distance_Å": 2.42, "neighbours": 1, "spins": "opposed", "J_meV": -321.9}, {"pair": "Fe–Fe", "distance_Å": 5.31, "neighbours": 2, "spins": "parallel", "J_meV": -2.5}, {"pair": "Fe–Fe", "distance_Å": 6.3, "neighbours": 4, "spins": "parallel", "J_meV": 1.6}, {"pair": "Fe–Fe", "distance_Å": 6.82, "neighbours": 4, "spins": "opposed", "J_meV": -1.3}]}, "ground_state": {"method": "r²SCAN", "program": "dft", "energy_above_hull_meV_per_atom": 14, "magnetic_order": "antiferromagnetic"}, "notes_on_the_results": {"notes": ["In this calculation it is an insulator. The moment on N1 (0.12 μB) counts as induced, and not as a spin.", "All of one atom's couplings add up to: Fe +330 meV. In such a sum each counts as positive where it favours this order. The model fades them out between 7 and 14 Å, and each sum is of the faded ones, though the chief couplings are given whole. In the model, parallel spins lie 332 meV per spin above this order, with the structure held.", "In the model this order is stable against every small turn, so no spiral, canting or other order lies lower.", "In a classical Monte Carlo (UppASD) it is disordered even at a twenty-fifth of the 1280 K of mean field, so no ordering temperature or magnons are given. Its couplings of over a twentieth of the strongest join the spins only into small groups.", "The remaining notes are on the crystal's structure and ground state.", "Without a U, the gap in r²SCAN of a compound with moments on an open d shell can be several times too narrow."]}, "run_times": {"this_property": ["r²SCAN single point (20 atoms, 50 k-points, spin-polarised, light settings): 9 s on 16 vCPUs (AMD EPYC).", "r²SCAN single point with exchange couplings (20 atoms, 100 k-points, spin-polarised): 8.2 min on 16 vCPUs (AMD EPYC).", "UppASD, classical Heisenberg Monte Carlo temperature scan with the model's ground state and spin waves (4 spins and 248 couplings per cell, supercells of some thousands of spins): 10 s on 16 vCPUs (AMD EPYC).", "Together these used 2.3 vCPU-hours."]}}